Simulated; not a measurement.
{"formula": "Mg2Pb", "space_group": "Fm-3m", "property": "relaxed structure and ground state", "method": {"name": "PBEsol", "program": "VASP 6.6.1", "in_general": "The crystal is relaxed with density functional theory in VASP, a plane-wave PAW code, using PBEsol, a GGA functional, with spin. DFT starts from a learned potential's guess (PET-MAD or PET-OMat) where that lies near the starting structure, and from the starting structure too where the guess goes far. A few collinear magnetic orders are tried wherever a moment survives, and the relaxation keeps the starting symmetry unless such an order lowers it. All this is at 0 K, for perfectly ordered crystals, without zero-point energy, spin–orbit coupling, a Hubbard U or long-range dispersion forces. VASP gives the energies, forces and stresses, and our own optimiser moves the atoms and the cell, with the stress corrected for the finite cutoff."}, "structure": {"cell": {"a": 6.835}, "sites": [["Mg", "8c", 0.25, 0.25, 0.25], ["Pb", "4a", 0, 0, 0]], "relaxed_in": "PBEsol", "starting_structure": "a measured one from the Crystallography Open Database", "before_relaxation": {"space_group": "Fm-3m", "cell": {"a": 6.815}, "sites": [["Mg", "8c", 0.25, 0.25, 0.25], ["Pb", "4a", 0, 0, 0]]}}, "values": {"volume_Å3_per_atom": 26.61, "density_g_per_cm3": 5.32, "formation_energy_eV_per_atom": -0.085, "band_gap_eV": 0.0, "magnetic_order": "none"}, "measured": ["Measured at an unlisted temperature: a = 6.815 Å (Fässler and Kronseder, Zeitschrift für Kristallographie - New Crystal Structures 214, 438, 1999; COD 8101623). The relaxed volume is 0.9% larger."], "notes_on_the_results": {"notes": ["Relaxed Mg₂Pb: space group Fm-3m, 3 atoms in the primitive cell, 26.61 Å³ per atom, 5.32 g/cm³", "Neighbours: Mg has 4 Pb at 2.96 Å and 6 Mg at 3.42 Å. Pb has 8 Mg at 2.96 Å [cube].", "Formation energy: −0.085 eV per atom, from hcp Mg (space group P6_3/mmc) and fcc Pb (space group Fm-3m).", "Magnetism: no moments survive from a start with parallel spins.", "Band gap (PBEsol): none, as the valence and conduction bands overlap, by at least 0.10 eV. The density of states at the Fermi level, averaged over about 0.1 eV, is 0.08 per eV per atom."]}, "run_times": {"this_calculation": ["VASP, PBEsol single point (3 atoms, 4×4×4 k-mesh, spin-polarised, light settings): 14 s on 16 vCPUs (Intel Xeon).", "The learned potential PET-OMat, finite-difference Hessian to precondition DFT's relaxation, 2 runs (3 atoms): 8 s each on 4 vCPUs (AMD EPYC).", "VASP, PBEsol relaxation, 2 runs (3 atoms, 3 steps): 22 s (6×6×6 k-mesh) and 43 s (11×11×11 k-mesh) on 16 vCPUs.", "VASP, PBEsol single point with band energies (3 atoms, 8×8×8 k-mesh, bands at 260 k-points): 40 s on 16 vCPUs (AMD EPYC).", "Together these used 33 vCPU-minutes."]}}